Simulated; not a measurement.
{"title": "On ScF₃(100) at its fivefold site, one Sc atom takes 2 CF₃COO in exchange for the surface's halide", "sort": "ligand exchange", "process": "A model of a step in thermal atomic layer etching. Materials and reagents are varied systematically, so this pair needn't be a known or workable etch.", "surface": "ScF₃(100) at its fivefold site. The reacting atom is one of the top Sc atoms, chosen for its low coordination. It starts with 5 F as neighbours, of which no F is terminal.", "notation": "Each energy is that of its equation's right side less the left, so it's negative where energy is released. What isn't in square brackets is a gas.", "series": [{"series": "On fluorides and fluorinated surfaces, a metal atom takes 2 CF₃COO in exchange for the surface's halide", "what_changes": "the surface", "here": "ScF₃(100) at its fivefold site"}, {"series": "On ScF₃(100) at its fivefold site, one Sc atom takes 2 of an anionic ligand in exchange for the surface's halide", "what_changes": "the ligand", "here": "CF₃COO"}, {"series": "On ScF₃(100) at its fivefold site, one Sc atom takes one CF₃COO after another", "what_changes": "their number", "here": 2}], "method": {"slab": "The slab was cut from the crystal, at r²SCAN+rVV10's lattice, as a stoichiometric and nonpolar one whose ending the learned potential PET-MAD chose. Both its sides were relaxed in r²SCAN+rVV10 before its lowest atoms were held. For this record DFT relaxed all but the 35 held atoms of the slab's 120 (Sc₃₀F₉₀), in a periodic cell of 12.72 by 12.72 Å at 90° (1.62 nm²) that is 32.5 Å high.", "dft": "Plane-wave PAW DFT in our DFT code, with a cutoff of 570 eV (around which the plane waves fade out), the Γ point alone, Gaussian smearing of 0.02 eV and a dipole correction. Each gas is one molecule in a box, at the same cutoff. Structures were converged on r²SCAN+rVV10's own forces, to 0.03 eV/Å unless a doubt says otherwise, by our optimiser, in which a learned potential only chooses the next point. Each energy is then a single point with a search for lower electronic states, magnetic ones included. The values in HSE06-D3(BJ), rev-vdW-DF2, RPBE and ωB97M-V are such single points on r²SCAN+rVV10's structures, and not those methods' own minima or saddles. RPBE has no dispersion term, so can put a state that dispersion binds, as it does a large adsorbed molecule, far too high.", "search": "Each changed surface was searched with the potential PET-MAD-S 1.6, learned from r²SCAN without spin, with D3(BJ) added, in 144 to 624 relaxations from random starts, short hot dynamics, ligands placed anew and hops of anions. Only forms in which every ligand is whole and bonded to the reacting atom, and no other metal atom has moved by over 1.6 Å, were counted. Those counts include a deeper search, from new starts and with more moves of anions, for the surface with 2 CF₃COO on its Sc atom and 2 F fewer and the surface without its Sc atom and 3 F. The vacancy was also searched without the limit on moves. More starts were then made from these states' forms and their relatives' (with other ligands, or more or fewer, on this slab or a like one), and most were first relaxed and ranked with a second learned potential. Such a start led DFT to the given form of [the surface without its Sc atom and 3 F] and [the surface without its Sc atom and 3 F, with its other metal atoms free to change sites]. This record's counts and times leave out that ranking, and the starts that weren't kept. Molecules' shapes and spins were searched with the learned potential OrbMol-v2. DFT relaxed the lowest one or few of each, and its own lowest is given. A lower form may exist.", "crystal": "The bulk crystal is ScF₃ in the space group Pm-3m, relaxed in r²SCAN+rVV10, with a 5×5×5 mesh of k-points."}, "known_errors": ["This sort missed our check against the temperatures at which chlorosilanes and TiCl₄ begin to etch fluoride powders, which tests only an order. Over 17 cases, the energy of an atom's whole removal from one flat face in r²SCAN+rVV10 put 28 of 38 like pairs (74%) in the measured order, where the mark was 75% and chance gives 50%. Those cases rest on seven slabs, and no other ligand or sort of surface was tested.", "A search with twice the effort and another seed led DFT to a form of one of the changed surfaces over 0.1 eV lower in 11 of 46 repeated cases (by up to 1.33 eV). Those repeats were made without any deeper search. On halides, slabs with 1.5 to 2.1 times the atoms changed 12 cases' energies by 0.076 eV on average (2.1% of their mean size), and by at most 0.22. VASP, on the same structures and where it found the same total moments, changed 26 cases' energies by 0.035 eV on average (1.3% of their mean size), and by at most 0.18. A finer k-mesh changed 24 cases' energies by 0.007 eV on average (0.2% of their mean size), and by at most 0.08.", "With two or more ligands on the atom, one search alone can miss a far lower form. ", "Molecules and crystals passed our check of the changes between like cases, against measured or tabulated enthalpies, which include the vibrations that these energies lack. r²SCAN+rVV10's mean errors, with their shares of the enthalpies' mean size, were 0.17 eV (5%) for 19 sublimations of halides, 0.10 eV (9%) for 13 gaseous dimers and adducts, 0.31 eV (33%) for 9 gas reactions that each exchange two to four F for Cl (half of it from InF₃ alone) and 0.33 eV (35%) for 4 reactions that form gaseous acetylacetonates. In the first two groups its values mostly lie above the enthalpies. On r²SCAN+rVV10's structures the four shares were 4, 8, 50 and 52% in HSE06-D3(BJ); 11, 10, 39 and 46% in rev-vdW-DF2; 43, 42, 41 and 53% in RPBE; 4, 5, 35 and 24% in ωB97M-V.", "Energies are electronic ones, extrapolated to no smearing, with no zero-point, thermal or entropy terms and no spin–orbit coupling. They hold for this slab and coverage, and the slab's size wasn't varied for this case.", "These are differences between minima. No barrier was calculated, nor any decomposition of the ligands, and each gas is the one written molecule, though some would condense or form larger ones."], "doubts": ["Some of these results are doubtful; see the notes after them."], "values": [{"quantity": "energy to take up the last ligand from its acid", "definition": "[the surface with 1 CF₃COO on its Sc atom and 1 F fewer] + CF₃COOH → [the surface with 2 CF₃COO on its Sc atom and 2 F fewer] + HF", "eV": {"r²SCAN+rVV10": -0.19, "HSE06-D3(BJ)": -0.04, "rev-vdW-DF2": 0.04, "RPBE": 0.82, "ωB97M-V": -0.2}, "agreement": "The 4 methods with dispersion disagree on the sign, and span 0.24 eV, or 126% of r²SCAN+rVV10's value. RPBE, without dispersion, has the opposite sign to r²SCAN+rVV10."}, {"quantity": "energy for the atom to leave with its ligands", "definition": "[the surface with 2 CF₃COO on its Sc atom and 2 F fewer] → [the surface without its Sc atom and 3 F] + ScF(CF₃COO)₂", "eV": {"r²SCAN+rVV10": 5.52, "HSE06-D3(BJ)": 5.85, "rev-vdW-DF2": 5.02, "RPBE": 3.82, "ωB97M-V": 5.66}, "agreement": "The 4 methods with dispersion agree on the sign, and span 0.83 eV, or 15% of r²SCAN+rVV10's value. RPBE, without dispersion, has the same sign as r²SCAN+rVV10."}, {"quantity": "energy for the atom to leave as its plain halide", "definition": "[the starting surface] → [the surface without its Sc atom and 3 F] + ScF₃", "eV": {"r²SCAN+rVV10": 5.04, "HSE06-D3(BJ)": 5.53, "rev-vdW-DF2": 4.78, "RPBE": 4.57, "ωB97M-V": 5.09}, "agreement": "The 4 methods with dispersion agree on the sign, and span 0.75 eV, or 15% of r²SCAN+rVV10's value. RPBE, without dispersion, has the same sign as r²SCAN+rVV10."}, {"quantity": "energy of the whole removal from this site", "definition": "[the starting surface] + 2 CF₃COOH → [the surface without its Sc atom and 3 F] + ScF(CF₃COO)₂ + 2 HF", "eV": {"r²SCAN+rVV10": 4.57, "HSE06-D3(BJ)": 5.07, "rev-vdW-DF2": 4.45, "RPBE": 4.47, "ωB97M-V": 4.64}, "agreement": "The 4 methods with dispersion agree on the sign, and span 0.62 eV, or 14% of r²SCAN+rVV10's value. RPBE, without dispersion, has the same sign as r²SCAN+rVV10."}, {"quantity": "energy of the vacancy's healing", "definition": "[the surface without its Sc atom and 3 F] → [the surface without its Sc atom and 3 F, with its other metal atoms free to change sites]", "eV": {"r²SCAN+rVV10": -0.47, "HSE06-D3(BJ)": -0.46, "rev-vdW-DF2": -0.44, "ωB97M-V": -0.5}}, {"quantity": "energy of the whole removal from the bulk crystal", "definition": "[one Sc atom's share of the bulk crystal] + 2 CF₃COOH → ScF(CF₃COO)₂ + 2 HF", "eV": {"r²SCAN+rVV10": 3.29, "HSE06-D3(BJ)": 3.24, "rev-vdW-DF2": 2.94, "RPBE": 2.38, "ωB97M-V": 3.33}, "agreement": "The 4 methods with dispersion agree on the sign, and span 0.39 eV, or 12% of r²SCAN+rVV10's value. RPBE, without dispersion, has the same sign as r²SCAN+rVV10."}], "notes": ["In the search for the surface with 2 CF₃COO on its Sc atom and 2 F fewer, the learned potential met a form 0.73 eV below its own lowest, in which a ligand was no longer bonded to the reacting atom, and which DFT didn't calculate. That form was passed over, so the state may be metastable.", "The energies of leaving and removal are to the vacancy at the atom's own site. Adding the energy of healing gives them once its neighbours have moved. The healed form includes a wider rearrangement of the slab."], "states": {"about": "All of these are r²SCAN+rVV10's, unless a key names another method. An atom's number is its place in the cell, and a bonded neighbour is any atom within about 1.3 times the sum of the covalent radii. A slab's gap and edges are those of the whole thin slab at its k-points, surface states and underside included, so they aren't the material's own. Where a molecule has no bound empty level, its LUMO is a state of its box. The dipole is the whole cell's, and is positive where its positive end is on top. Numbers differ from state to state. Positions are those of the reacting atom, its ligands and their bonded neighbours, or of the atoms around a vacancy, with the vacuum along +z.", "each": [{"state": "the starting surface", "formula": "Sc₃₀F₉₀", "bonded_neighbours_Å": {"Sc23": "F70 1.92, F97 1.98, F98 1.99, F99 1.99, F92 1.99"}, "bonds_that_tie_it_to_the_surface_Å": {"Sc23": [1.92, 1.98, 1.99, 1.99, 1.99]}, "bader_charges_e": {"Sc23": 2.27}, "gap_eV": {"r²SCAN+rVV10": 5.96, "HSE06-D3(BJ)": 7.66}, "band_edges_from_the_vacuum_eV": {"r²SCAN+rVV10": {"highest_filled": -10.08, "lowest_empty": -4.12}, "HSE06-D3(BJ)": {"highest_filled": -11.18, "lowest_empty": -3.52}}, "dipole_e_Å": 0.01, "positions_Å": "Sc23 8.91 1.27 15.91; F70 8.82 1.41 13.99; F92 10.78 0.63 16.08; F97 9.55 3.12 16.28; F98 7.06 1.87 16.30; F99 8.31 -0.61 16.11"}, {"state": "the surface with 1 CF₃COO on its Sc atom and 1 F fewer", "formula": "Sc₃₀C₂O₂F₉₂", "other_starts_relaxed_by_dft_lie_higher_by_eV": [0.06, 0.17], "bonded_neighbours_Å": {"Sc23": "F70 2.00, F97 2.01, F99 2.01, F98 2.02, F92 2.07, O126 2.11"}, "bonds_that_tie_it_to_the_surface_Å": {"Sc23": [2.0, 2.01, 2.01, 2.02, 2.07]}, "ligands'_bonds_to_metal_atoms_Å": ["CF₃COO: O120–Sc30 2.06, O126–Sc23 2.11"], "rise_from_its_starting_place_Å": 0.06, "bader_charges_e": {"Sc23": 2.28, "O120": -1.26, "O126": -1.25, "sum over the ligands": -0.73}, "gap_eV": {"r²SCAN+rVV10": 5.22, "HSE06-D3(BJ)": 6.74}, "dipole_e_Å": 0.16}, {"state": "the surface with 2 CF₃COO on its Sc atom and 2 F fewer", "formula": "Sc₃₀C₄O₄F₉₄", "other_starts_relaxed_by_dft_lie_higher_by_eV": [0.05, 0.09, 0.13, 0.2], "bonded_neighbours_Å": {"Sc23": "F70 2.00, F97 2.01, F98 2.01, F92 2.03, O126 2.10, O125 2.13"}, "bonds_that_tie_it_to_the_surface_Å": {"Sc23": [2.0, 2.01, 2.01, 2.03]}, "ligands'_bonds_to_metal_atoms_Å": ["CF₃COO: O119–Sc30 2.06, O125–Sc23 2.13", "CF₃COO: O126–Sc23 2.10, O132–Sc26 2.11"], "rise_from_its_starting_place_Å": 0.07, "bader_charges_e": {"Sc23": 2.27, "O119": -1.26, "O125": -1.25, "O126": -1.28, "O132": -1.24, "sum over the ligands": -1.48}, "gap_eV": {"r²SCAN+rVV10": 5.27, "HSE06-D3(BJ)": 6.79}, "band_edges_from_the_vacuum_eV": {"r²SCAN+rVV10": {"highest_filled": -9.1, "lowest_empty": -3.83}, "HSE06-D3(BJ)": {"highest_filled": -10.09, "lowest_empty": -3.29}}, "dipole_e_Å": 0.34, "positions_Å": "Sc23 9.16 1.16 15.98; Sc26 4.50 2.77 16.04; Sc30 12.81 -0.01 16.10; F70 8.74 1.46 14.05; F92 11.01 0.56 15.40; F97 9.81 3.05 16.17; F98 8.36 -0.68 15.79; O119 12.06 0.22 17.99; C120 10.89 0.16 18.45; C121 10.78 -0.43 19.88; F122 9.59 -0.21 20.41; F123 10.98 -1.75 19.80; F124 11.71 0.09 20.68; O125 9.83 0.46 17.87; O126 7.40 1.83 16.88; C127 6.77 2.29 17.87; C128 7.50 2.53 19.21; F129 7.01 3.62 19.81; F130 8.81 2.69 19.04; F131 7.29 1.47 20.01; O132 5.56 2.58 17.86"}, {"state": "CF₃COOH", "formula": "C₂HO₂F₃", "bonded_neighbours_Å": {"H1": "O2 0.97"}, "bader_charges_e": {"H1": 0.61, "O8": -1.18}}, {"state": "HF", "formula": "HF", "bonded_neighbours_Å": {"H1": "F2 0.92"}, "bader_charges_e": {"H1": 0.72, "F2": -0.72}}, {"state": "the surface without its Sc atom and 3 F", "formula": "Sc₂₉F₈₇", "other_starts_relaxed_by_dft_lie_higher_by_eV": [0.4, 0.5, 0.62, 0.79], "bonded_neighbours_Å": {"Sc13": "F39 1.91, F69 2.00, F68 2.00, F70 2.00, F61 2.01", "Sc25": "F100 1.99, F109 2.03, F77 2.04, F90 2.04, F99 2.08, F101 2.21", "Sc23": "F97 2.00, F108 2.01, F95 2.02, F71 2.03, F92 2.11, F96 2.16", "Sc24": "F74 1.98, F98 2.00, F94 2.00, F108 2.13, F97 2.13, F99 2.14", "Sc28": "F86 2.00, F105 2.01, F106 2.03, F89 2.04, F109 2.11, F100 2.14", "F95": "Sc23 2.02, Sc22 2.11", "F90": "Sc25 2.04, Sc29 2.09"}, "gap_eV": {"r²SCAN+rVV10": 5.6, "HSE06-D3(BJ)": 7.32}, "dipole_e_Å": 0.18, "positions_Å": "Sc13 8.92 1.25 11.89; Sc23 7.74 -3.77 15.88; Sc24 6.18 -6.68 15.83; Sc25 3.96 2.60 15.89; Sc28 1.01 4.07 15.81; F90 2.55 1.25 15.30; F95 9.05 -5.18 15.27"}, {"state": "ScF(CF₃COO)₂", "formula": "ScC₄O₄F₇", "bonded_neighbours_Å": {"Sc1": "F2 1.81, O16 2.13, O9 2.13, O3 2.14, O10 2.14, C4 2.44, C11 2.44"}, "bader_charges_e": {"Sc1": 2.13, "F2": -0.68, "O3": -1.22, "O9": -1.22, "O10": -1.22, "O16": -1.22}, "homo_lumo_gap_eV": {"r²SCAN+rVV10": 5.71, "HSE06-D3(BJ)": 7.21}, "positions_Å": "Sc1 9.33 9.89 10.77; F2 10.87 10.42 11.58; O3 7.70 9.64 12.13; C4 7.86 8.39 12.01; C5 6.92 7.42 12.77; F6 7.64 6.49 13.39; F7 6.18 8.06 13.66; F8 6.12 6.82 11.88; O9 8.75 7.90 11.26; O10 8.45 11.41 9.54; C11 8.87 10.77 8.54; C12 8.56 11.28 7.11; F13 7.62 10.49 6.57; F14 8.10 12.53 7.14; F15 9.65 11.23 6.35; O16 9.52 9.69 8.65"}, {"state": "ScF₃", "formula": "ScF₃", "bonded_neighbours_Å": {"Sc1": "F3 1.84, F4 1.84, F2 1.84"}, "bader_charges_e": {"Sc1": 2.16, "F4": -0.72}}, {"state": "the surface without its Sc atom and 3 F, with its other metal atoms free to change sites", "formula": "Sc₂₉F₈₇", "other_starts_relaxed_by_dft_lie_higher_by_eV": [0.77, 0.79, 0.99, 1.0, 1.0, 1.1, 1.26], "bonded_neighbours_Å": {"Sc29": "F69 1.92, F96 1.96, F97 2.02, F91 2.02, F95 2.12", "F95": "Sc22 2.11, Sc29 2.12", "F69": "Sc29 1.92, Sc13 2.10", "F97": "Sc29 2.02, Sc23 2.17", "F96": "Sc29 1.96, Sc25 2.12", "F91": "Sc29 2.02, Sc26 2.12", "Sc26": "F81 1.95, F103 2.03, F104 2.04, F98 2.08, F109 2.09, F91 2.12", "Sc21": "F63 1.96, F105 2.04, F93 2.07, F107 2.10, F108 2.10, F92 2.10"}, "gap_eV": {"r²SCAN+rVV10": 5.53, "HSE06-D3(BJ)": 7.13}, "dipole_e_Å": 1.14}]}, "notes_on_the_results": {"doubts": ["In the surface without its Sc atom and 3 F, 3 atoms that lay over 6 Å from the site have moved by over 0.9 Å, so its energy includes a wider rearrangement, and may depend on the cell.", "Against the bulk crystal the vacancy costs 1.28 eV in r²SCAN+rVV10 but 1.83 in HSE06-D3(BJ), so its form may be peculiar to the former."]}, "run_times": ["r²SCAN+rVV10 relaxation in our DFT code, with the learned potential PET-MAD choosing the steps, 23 runs (116 to 132 atoms): 44 to 447 s each on 16 vCPUs (AMD EPYC, AMD EPYC 9755, Intel Xeon).", "r²SCAN+rVV10 single point in our DFT code, with a search for lower electronic states, 23 runs (116 to 132 atoms): 87 to 446 s each on 16 vCPUs (AMD EPYC, AMD EPYC 9755, Intel Xeon).", "search for low forms with the learned potential PET-MAD and D3(BJ), 5 runs (116 to 132 atoms): 1,313 to 6,880 s each on 16 vCPUs (AMD EPYC, Intel Xeon).", "search for low forms with the learned potential PET-MAD and D3(BJ), 3 runs (116 to 120 atoms): 1,536 to 3,007 s each on 32 vCPUs (AMD EPYC).", "rev-vdW-DF2 single point in our DFT code, with a search for lower electronic states, 5 runs (116 to 132 atoms): 55 to 194 s each on 16 vCPUs (AMD EPYC, AMD EPYC 9755, Intel Xeon).", "RPBE single point in our DFT code, with a search for lower electronic states, 5 runs (116 to 132 atoms): 38 to 95 s each on 16 vCPUs (AMD EPYC, AMD EPYC 9755).", "HSE06-D3(BJ) single point in our DFT code, with a search for lower electronic states, 4 runs (116 to 132 atoms): 18 to 24 s each on one H100.", "ωB97M-V single point in our DFT code, with a search for lower electronic states (120 atoms): 54 s on one H200.", "HSE06-D3(BJ) single point in our DFT code, with a search for lower electronic states (126 atoms): 1,432 s on 16 vCPUs (Intel Xeon).", "ωB97M-V single point in our DFT code, with a search for lower electronic states (126 atoms): 4,815 s on 16 vCPUs (Intel Xeon).", "ωB97M-V single point in our DFT code, with a search for lower electronic states, 3 runs (116 to 132 atoms): 52 to 66 s each on one H100.", "search for a molecule's low forms with the learned potential OrbMol-v2, 4 runs (2 to 16 atoms): 13 to 57 s each on 8 vCPUs (AMD EPYC).", "r²SCAN+rVV10 relaxation of a molecule in our DFT code, with the learned potential OrbMol-v2 choosing the steps, 4 runs (2 to 16 atoms): 12 to 60 s each on 16 vCPUs (AMD EPYC, Intel Xeon).", "r²SCAN+rVV10 single point of a molecule in our DFT code, with a search for lower electronic states, 3 runs (2 to 8 atoms): 32 to 38 s each on 8 vCPUs (AMD EPYC).", "rev-vdW-DF2 single point of a molecule in our DFT code, with a search for lower electronic states, 3 runs (2 to 8 atoms): 18 to 27 s each on 8 vCPUs (AMD EPYC).", "RPBE single point of a molecule in our DFT code, with a search for lower electronic states, 3 runs (2 to 8 atoms): 9 to 14 s each on 8 vCPUs (AMD EPYC).", "HSE06-D3(BJ) single point of a molecule in our DFT code, with a search for lower electronic states (8 atoms): 15 s on one H200.", "ωB97M-V single point of a molecule in our DFT code, with a search for lower electronic states (8 atoms): 19 s on one H200.", "HSE06-D3(BJ) single point of a molecule in our DFT code, with a search for lower electronic states, 2 runs (2 to 4 atoms): 19 to 24 s each on 8 vCPUs (AMD EPYC).", "ωB97M-V single point of a molecule in our DFT code, with a search for lower electronic states, 2 runs (2 to 4 atoms): 60 to 66 s each on 8 vCPUs (AMD EPYC).", "r²SCAN+rVV10 single point of a molecule in our DFT code, with a search for lower electronic states (16 atoms): 76 s on 16 vCPUs (AMD EPYC).", "rev-vdW-DF2 single point of a molecule in our DFT code, with a search for lower electronic states (16 atoms): 78 s on 16 vCPUs (Intel Xeon).", "RPBE single point of a molecule in our DFT code, with a search for lower electronic states (16 atoms): 77 s on 16 vCPUs (Intel Xeon).", "HSE06-D3(BJ) single point of a molecule in our DFT code, with a search for lower electronic states (16 atoms): 97 s on 16 vCPUs (AMD EPYC).", "ωB97M-V single point of a molecule in our DFT code, with a search for lower electronic states (16 atoms): 299 s on 16 vCPUs (Intel Xeon).", "r²SCAN+rVV10 single point of the bulk crystal in our DFT code, with a search for lower electronic states (4 atoms): 5 s on 16 vCPUs (AMD EPYC).", "rev-vdW-DF2 single point of the bulk crystal in our DFT code, with a search for lower electronic states (4 atoms): 4 s on 16 vCPUs (AMD EPYC).", "RPBE single point of the bulk crystal in our DFT code, with a search for lower electronic states (4 atoms): 5 s on 16 vCPUs (AMD EPYC).", "HSE06-D3(BJ) single point of the bulk crystal in our DFT code, with a search for lower electronic states (4 atoms): 13 s on one H200.", "ωB97M-V single point of the bulk crystal in our DFT code, with a search for lower electronic states (4 atoms): 16 s on one H200."]}